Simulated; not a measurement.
{"formula": "RbTi2(PO4)3", "space_group": "R-3c", "property": "relaxed structure and ground state", "method": {"name": "HSEsol", "program": "dft", "in_general": "The crystal is relaxed with density functional theory in a plane-wave PAW code, using HSEsol, a hybrid of PBEsol with a quarter of exact exchange at short range, with spin. DFT starts from a learned potential's guess (PET-MAD or PET-OMat) where that lies near the starting structure, and from the starting structure too where the guess goes far. A few collinear magnetic orders are tried wherever a moment survives, and the relaxation keeps the starting symmetry unless such an order lowers it. All this is at 0 K, for perfectly ordered crystals, without zero-point energy, spin–orbit coupling, a Hubbard U or long-range dispersion forces. Here r²SCAN relaxes each crystal first and searches its magnetic orders. HSEsol then relaxes it again on a coarser k-mesh, and its energy is corrected to the usual mesh by the change that r²SCAN shows between the two. In HSE06, where we tested it, that leaves an error of about 2 meV per atom in an insulator, and up to 20 in a metal. Where both functionals give a crystal no moments and a gap of over 0.15 eV, and r²SCAN shows that the coarser mesh displaces its structure, that is corrected in the same way.", "caveats": ["HSEsol keeps HSE06's screening length, which HSE06's authors chose partly by its agreement with 13 solids' measured band gaps, and this crystal may have been among them."]}, "structure": {"cell": {"a": 8.289, "c": 23.397}, "sites": [["Rb", "6b", 0, 0, 0], ["Ti", "12c", 0, 0, 0.1509], ["P", "18e", 0.2799, 0, 0.25], ["O", "36f", 0.0308, 0.2, 0.8984], ["O", "36f", 0.0633, 0.2108, 0.1991]], "relaxed_in": "HSEsol", "starting_structure": "a measured one from the Crystallography Open Database", "before_relaxation": {"space_group": "R-3c", "cell": {"a": 8.29, "c": 23.53}, "sites": [["Rb", "6b", 0, 0, 0], ["Ti", "12c", 0, 0, 0.1514], ["P", "18e", 0.2804, 0, 0.25], ["O", "36f", 0.0304, 0.2008, 0.8982], ["O", "36f", 0.0657, 0.2126, 0.1993]]}}, "values": {"volume_Å3_per_atom": 12.89, "density_g_per_cm3": 3.34, "formation_energy_eV_per_atom": -2.784, "band_gap_eV": 4.56, "least_direct_gap_eV": 4.58, "magnetic_order": "none"}, "measured": ["Measured at 295 K: a = 8.290 Å and c = 23.530 Å (Duhlev, Acta Crystallographica C, 1994; COD 2010095). The relaxed volume is 0.6% smaller. In the measured cell, the relaxed fractional coordinates put every atom within 0.02 Å of its measured place."], "notes_on_the_results": {"notes": ["Relaxed RbTi₂(PO₄)₃: space group R-3c, 36 atoms in the primitive cell, 12.89 Å³ per atom, 3.34 g/cm³", "Neighbours: Rb has 12 O (6 at 2.84 and 6 at 3.38 Å) [6 more O at 4.00 Å]. Ti has 6 O (3 at 1.92 and 3 at 1.93 Å) [TiO₆ octahedron, angles 87 to 97°]. P has 4 O at 1.52 Å. O1 has 1 P at 1.52 Å, 1 Ti at 1.93 Å (P–O–Ti 160°) and 1 Rb at 2.84 Å. O2 has 1 P at 1.52 Å, 1 Ti at 1.92 Å (P–O–Ti 144°) and 1 Rb at 3.38 Å. The shortest Rb–Ti distance is 3.53 Å and Rb–P 3.59 Å.", "Formation energy: −2.784 eV per atom, from bcc Rb (space group Im-3m), ω-Ti (space group P6/mmm, ferrimagnetic in the lowest state that our search found in HSEsol, unlike the real metal; HSEsol puts this form 27 meV per atom lower than hcp Ti), black P (space group Cmce; measured enthalpies usually start from red P or else from white P, which lies higher) and O₂ molecules.", "Magnetism: no moments.", "r²SCAN had relaxed the crystal to 13.18 Å³ per atom.", "Band gap (HSEsol): 4.56 eV, indirect, from Γ to a point near k = (0, 0, 0.9). At their nearest, the two edges' k-points lie 0.24 Å⁻¹ apart. The least direct gap is 4.58 eV, at a point near k = (0, 0, 0.62). On this structure r²SCAN's gap is 3.30 eV, and its least direct gap is 3.33 eV. Here k is in the reciprocal axes of the conventional cell."]}, "run_times": {"this_calculation": ["The learned potential PET-MAD, first guess at the structure, which DFT may not use (36 atoms): 12 s on 4 vCPUs (Intel Xeon).", "r²SCAN single point, 2 runs (36 atoms): 12 s (2×2×2 k-mesh) and 21 s (25 k-points, spin-polarised) on 4 vCPUs (AMD EPYC).", "r²SCAN single point, 2 runs (36 atoms, 108 k-points): 9 to 11 s each on 16 vCPUs.", "r²SCAN relaxation (36 atoms, 25 k-points, 6 steps): 12 s on 16 vCPUs (AMD EPYC).", "HSEsol relaxation (36 atoms, 2×2×2 k-mesh, 8 steps): 4.3 min on 16 vCPUs (AMD EPYC).", "r²SCAN single point with band energies, 2 runs (36 atoms, 25 k-points): 6 s (bands at 17 k-points) and 9 s (bands at 36 k-points) on 16 vCPUs (AMD EPYC).", "HSEsol single point with band energies (36 atoms, 16 k-points, bands at 4 k-points): 81 s on 16 vCPUs (AMD EPYC).", "Together these used 1.8 vCPU-hours."]}}